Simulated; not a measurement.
{"formula": "Na6RhF12", "space_group": "P-1", "property": "effective masses", "method": {"name": "r²SCAN without spin–orbit coupling or phonons, as the bare bands' conductivity masses, averaged over each edge's carriers at 300 K", "program": "The DFT code and BoltzTraP2 26.3.1"}, "notes": ["A carrier's mass is the harmonic mean over directions.", "The distance to the next band is the least at one k-point, among the states within 0.1 eV of the edge.", "A density-of-states mass is that of one band with both spins which would hold as many carriers.", "The moments are held in their order, which a real crystal may have lost at 300 K. Another order, even of nearly the same energy, can halve or double a heavy mass.", "Values are capped at 50 mₑ. A heavier mass is only rough, and the interpolation's noise can make it far too light.", "Coordinates of k are in the reciprocal axes of the conventional cell.", "The remaining notes are on the crystal's structure and ground state.", "r²SCAN can choose the wrong magnetic order, or give one to a crystal that really has none."], "caution": "Some of these results are doubtful; see the notes after them.", "structure": {"cell": {"a": 6.249, "b": 6.482, "c": 6.783, "alpha": 97.74, "beta": 104.57, "gamma": 93.64}, "sites": [["Na", "2i", 0.1912, 0.6113, 0.3256], ["Na", "2i", 0.3237, 0.135, 0.5792], ["Na", "2i", 0.3848, 0.6644, 0.8518], ["Rh", "1a", 0, 0, 0], ["F", "2i", 0.002, 0.7081, 0.9221], ["F", "2i", 0.0627, 0.9554, 0.2799], ["F", "2i", 0.1306, 0.4337, 0.5818], ["F", "2i", 0.2977, 0.0349, 0.012], ["F", "2i", 0.4225, 0.818, 0.5954], ["F", "2i", 0.4604, 0.6312, 0.1782]], "relaxed_in": "r²SCAN", "starting_structure": "a calculated one from the Alexandria database"}, "values": {"electron_mass_mₑ": 24, "electron_masses_by_direction_mₑ": {"at 4° from [101]": 10, "at 15° from [1−1−1]": "over 50", "at 17° from b": "over 50"}, "electron_density_of_states_mass_mₑ": 14, "effective_density_of_conduction_states_at_300_K_per_cm3": 1.3e+21, "conduction_bottom_at": "zone-boundary point k = (0, 0.5, 0)", "distance_to_the_next_conduction_band_of_its_spin_eV": 0.0, "distance_to_the_conduction_bottom_of_the_other_spin_eV": 2.36, "hole_mass_mₑ": 13, "hole_masses_by_direction_mₑ": {"at 23° from the normal to the ab plane": 5.0, "at 12° from a": 33, "at 17° from [01−1]": "over 50"}, "hole_density_of_states_mass_mₑ": 11, "effective_density_of_valence_states_at_300_K_per_cm3": 8.7e+20, "valence_top_at": "Γ", "distance_to_the_next_valence_band_of_its_spin_eV": 0.08, "distance_to_the_valence_top_of_the_other_spin_eV": 0.18}, "ground_state": {"method": "r²SCAN", "program": "dft", "energy_above_hull_meV_per_atom": 47, "magnetic_order": "ferromagnetic", "kind_of_order_is_decided_in_this_method": false}, "notes_on_the_results": {"notes": ["The conduction band comes within 0.02 eV of its bottom at Γ too.", "Electrons, whose edge lies at the zone-boundary point k = (0, 0.5, 0): 10.2 mₑ at 4° from [101], 65 at 15° from [1−1−1] and 110 at 17° from b, with a harmonic mean of 24.4. Their band comes within 0.02 eV of that edge at Γ, where the gap counts as direct. Their density-of-states mass, that of one band with both spins which would hold as many carriers as all their valleys do, is 13.8 mₑ. At the edge's own wavevector, the next band of its spin lies 0.08 eV higher. Among the states within 0.1 eV of the edge, that vertical distance falls to zero. The other spin's edge lies about 2.36 eV higher.", "Holes, whose edge lies at Γ: 5.01 mₑ at 23° from the normal to the ab plane, 33.4 at 12° from a and 200 at 17° from [01−1], with a harmonic mean of 12.8. Their density-of-states mass, that of one band with both spins which would hold as many carriers as all their valleys do, is 10.6 mₑ. At the edge's own wavevector, the next band of its spin lies 0.17 eV lower. Among the states within 0.1 eV of the edge, that vertical distance falls to about 0.08 eV. The other spin's edge lies about 0.18 eV lower.", "HSE06 puts the conduction bottom at zone-boundary point k = (0.5, 0, −0.5), so the electrons' masses may differ from these.", "The gap of these bands, 0.18 eV, is well under HSE06's, 0.74, so their edges may be other states than the real ones, or have other shapes.", "The remaining notes are on the crystal's structure and ground state.", "The crystal's relaxation began in space group R-3 with 19 atoms in the primitive cell, and didn't keep that symmetry.", "The magnetic order is undecided, since the orders that were compared may have ended in different structures or states.", "Without a U, the gap in r²SCAN of a compound with moments on an open d shell can be several times too narrow.", "The ground state leaves out spin–orbit coupling, which is strong on Rh, and can change or remove the moments, and with them the order and any gap."], "on_the_method": {"known_error": "We have no test on magnets or on bands as narrow as its electrons' and holes', whose masses depend strongly on the functional, and whose real carriers often hop as small polarons."}}, "run_times": {"this_property": ["r²SCAN single point with band energies, 5 runs (19 atoms, 144 k-points, spin-polarised): from 20 s (bands at 106 k-points) to 2.1 min (bands at 320 k-points) on 16 vCPUs, summing to 5.0 min.", "BoltzTraP2, band interpolation and Boltzmann transport (19 atoms, 15 bands, 431 irreducible k-points): 9 s on 4 vCPUs (AMD EPYC).", "Together these used 80 vCPU-minutes."]}}